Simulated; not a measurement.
{"formula": "Sr2Au4In3Bi", "space_group": "P-4m2", "property": "Bader charges", "method": {"name": "r²SCAN, with Bader's analysis of the density", "program": "our DFT code", "known_error": "In our tests on over 100 crystals, our DFT code's and VASP's mean charges of an element differed by 0.01 e in the median, and by about 0.3 e at most, in perchlorates, where our DFT code's match a calculation with all the electrons."}, "notes": ["Sites are numbered by element in the order of the structure's list, and are given only where an element's atoms differ by 0.05 e or more.", "A Bader charge is not an oxidation state: in a salt it's usually smaller, and in an alloy it also counts how the atoms share the space.", "Our own script averages the atoms' charges, and gives any maximum of the density on a bond between two like atoms of a non-metal or metalloid to those atoms.", "Electrons between the atoms, as in an electride, count as an atom's unless the density has a maximum there.", "The values leave out spin–orbit coupling."], "structure": {"cell": {"a": 4.76, "c": 11.442}, "sites": [["Sr", "2g", 0, 0.5, 0.2369], ["Au", "1a", 0, 0, 0], ["Au", "1b", 0.5, 0.5, 0], ["Au", "2g", 0, 0.5, 0.6468], ["In", "1c", 0.5, 0.5, 0.5], ["In", "2g", 0, 0.5, 0.8804], ["Bi", "1d", 0, 0, 0.5]], "relaxed_in": "r²SCAN", "starting_structure": "a calculated one from the Alexandria database"}, "values": {"mean_charges_e": {"Sr": 1.47, "Au": -1.03, "In": 0.37, "Bi": 0.04}, "charges_of_unlike_sites_e": {"Au1": -0.96, "Au2": -0.94, "Au3": -1.1, "In1": 0.3, "In2": 0.41}, "mean_basin_volumes_Å3": {"Sr": 21.0, "Au": 29.7, "In": 22.8, "Bi": 29.8}}, "ground_state": {"method": "r²SCAN", "program": "our DFT code", "energy_above_hull_meV_per_atom": 77, "magnetic_order": "none"}, "run_times": {"this_property": ["Our DFT code, r²SCAN single point with Bader charges (10 atoms, 384 k-points): 40 s on 4 vCPUs (AMD EPYC)."]}}